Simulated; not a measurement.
{"formula": "Sc4AuCBi", "space_group": "Cmcm", "property": "relaxed structure and formation energy", "method": {"name": "r²SCAN", "program": "dft", "known_error": "On alloys and other crystals with few anions or none in our tests, it missed measured formation enthalpies by 0.05 eV per atom and volumes by 1.5% on average. Its competing phases and elements may have used any of our builds. Put on one zero, their energies agreed within 0.13 meV per atom in nine of ten, but about one magnetic run in fifty ended in another state."}, "notes": ["A learned potential took the relaxation's first steps, and DFT finished it. No distortion of lower symmetry was looked for, except any that an order of spins or orbitals brings, so the crystal may be unstable against one.", "The values with spin–orbit coupling rest on a further run, with no atom moved. All the others leave it out.", "The hull is built from a list of measured and predicted phases of these elements, in the same method. Most of those were relaxed by a learned potential and then loosely by DFT, which in a few left the potential's cell as it was.", "In our tests the cohesive energies of 22 transition metals missed by 0.4 eV per atom on average, and a compound carries its elements' errors in proportion.", "Without spin–orbit coupling, which lowers free atoms of Tl, Pb, Bi and Po, the cohesive energy is too high.", "The states at the Fermi level are averaged over about 0.1 eV.", "A label such as Sc1 counts that element's sites, in the structure's order.", "Our list of phases has no other structure of this formula, so none was compared."], "values": {"formation_energy_eV_per_atom": -0.764, "energy_above_hull_meV_per_atom": 45, "cohesive_energy_eV_per_atom": 4.97, "band_gap_eV": 0.0, "states_at_fermi_level_per_eV_per_atom": 0.49, "unenhanced_sommerfeld_coefficient_mJ_per_K2_per_mol_of_atoms": 1.15, "density_g_per_cm3": 6.91, "volume_Å3_per_atom": 20.53, "magnetic_order": "none", "formation_energy_with_spin_orbit_eV_per_atom": -0.766, "band_gap_with_spin_orbit_eV": 0.0, "states_at_fermi_level_with_spin_orbit_per_eV_per_atom": 0.48, "dimensions_of_bonding": 3, "is_polar": false, "nearest_neighbours_Å": {"Sc–C": 2.23, "Sc–Au": 2.81, "Sc–Bi": 2.92}, "neighbours": {"Sc1": "1 C at 2.39 Å, 3 Au (1 at 2.81 and 2 at 3.20 Å), 2 Bi at 3.19 Å and 4 Sc at 3.31 Å", "Sc2": "1 C at 2.23 Å, 3 Bi (1 at 2.92 and 2 at 3.16 Å), 4 Sc at 3.13 Å and 2 Au at 3.18 Å", "Sc3": "2 C at 2.24 Å (180° apart), 2 Au at 2.95 Å, 2 Bi at 3.05 Å and 8 Sc at 3.13 to 3.31 Å", "Au": "9 Sc at 2.81 to 3.20 Å", "C": "6 Sc (1 at 2.23, 4 at 2.24 and 1 at 2.39 Å) [CSc₆ octahedron]", "Bi": "9 Sc at 2.92 to 3.19 Å"}, "shortest_distances_of_other_pairs_Å": {"Au–Bi": 3.99}, "lowest_mixture_of_other_formulas": [{"formula": "Sc4CBi2", "space_group": "I4/mmm", "share_of_atoms": 0.5, "formation_energy_eV_per_atom": -0.828, "structure_is_from": "OQMD"}, {"formula": "Sc3AuC", "space_group": "Pnma", "share_of_atoms": 0.357, "formation_energy_eV_per_atom": -0.76, "structure_is_from": "OQMD"}, {"formula": "ScAu", "space_group": "Cmcm", "share_of_atoms": 0.143, "formation_energy_eV_per_atom": -0.86, "structure_is_by_analogy": true}], "energy_above_that_mixture_meV_per_atom": 45}, "structure": {"cell": {"a": 6.348, "b": 14.342, "c": 6.315}, "sites": [["Sc", "4c", 0, 0.08, 0.25], ["Sc", "4c", 0, 0.4021, 0.25], ["Sc", "8d", 0.25, 0.25, 0], ["Au", "4c", 0, 0.884, 0.25], ["C", "4c", 0, 0.2469, 0.25], ["Bi", "4c", 0, 0.6056, 0.25]], "relaxed_in": "r²SCAN", "before_relaxation": {"source": "a calculated one from the Alexandria database", "space_group": "Cmcm", "cell": {"a": 6.378, "b": 14.445, "c": 6.344}, "sites": [["Sc", "4c", 0, 0.0815, 0.25], ["Sc", "4c", 0, 0.4015, 0.25], ["Sc", "8d", 0.25, 0.25, 0], ["Au", "4c", 0, 0.8843, 0.25], ["C", "4c", 0, 0.2468, 0.25], ["Bi", "4c", 0, 0.605, 0.25]]}}, "notes_on_the_results": {"notes": ["The formation energy is relative to hcp Sc (ferromagnetic in r²SCAN, unlike the real metal; the moments lower that metal by about 40 meV per Sc atom), fcc Au, graphite and rhombohedral Bi.", "The ScAu in the mixture lies 5 meV per atom below a measured form, which is in space group Pm-3m (COD 1510291).", "No lower state came from starting with parallel or opposed spins."]}, "run_times": {"relaxation_and_ground_state": ["The learned potential PET-MAD, first guess at the structure, which DFT may not use (14 atoms): 9 s on 4 vCPUs (Intel Xeon).", "r²SCAN single point, 2 runs (14 atoms): 16 s (120 k-points, light settings) and 23 s (36 k-points, spin-polarised) on 4 vCPUs (Intel Xeon).", "r²SCAN single point, 9 runs: from 10 s (14 atoms, 120 k-points, spin-polarised, light settings) to 27 s (28 atoms, 60 k-points, spin-polarised, light settings) on 16 vCPUs, summing to 2.4 min.", "r²SCAN relaxation (14 atoms, 144 k-points, 5 steps): 12 s on 16 vCPUs (AMD EPYC).", "r²SCAN single point with band energies (14 atoms, 160 k-points, bands at 166 k-points): 19 s on 16 vCPUs (AMD EPYC).", "r²SCAN single point with density of states (14 atoms, 90 k-points, 720-point k-mesh for the density of states): 39 s on 16 vCPUs (Intel Xeon).", "r²SCAN+SOC single point with density of states (14 atoms, 90 k-points, 720-point k-mesh for the density of states): 77 s on 16 vCPUs (AMD EPYC).", "Together these used 80 vCPU-minutes."]}}